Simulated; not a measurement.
{"formula": "C6H16Br6N4O4Re", "space_group": "P-1", "property": "magnetic ordering temperature, exchange couplings and magnons", "method": {"name": "r²SCAN+rVV10 fit to collinear orders' energies, with a classical Monte Carlo", "program": "The DFT code and UppASD 6.0.2", "known_error": "On insulators in our tests, it came within a quarter of the measured ordering temperature for 8 of 17, and was mostly too high."}, "notes": ["These values belong to the calculated collinear order, which may well not be the real one, and another order would have others.", "The couplings are from the energies of collinear orders, with the relaxed crystal held. 14 runs were made, in cells of up to 74 atoms. The k-meshes have 12 points.", "The Curie–Weiss temperature is much rougher than an ordering temperature, and can have the wrong sign where couplings compete.", "With the same couplings, quantum spins S would have mean-field and Curie–Weiss temperatures (S + 1)/S times as large as these classical ones.", "The values leave out spin–orbit coupling.", "The remaining notes are on the crystal's structure and ground state.", "Without a U, the gap in r²SCAN+rVV10 of a compound with moments on an open d shell can be several times too narrow.", "With spin–orbit coupling a gap in r²SCAN+rVV10 is usually too narrow, so it needn't be nearer the real one than the gap without.", "The magnetic orders were compared without spin–orbit coupling, which is strong on Re, and can change which is lowest.", "r²SCAN+rVV10 can choose the wrong magnetic order, or give one to a crystal that really has none."], "caution": "Some of these results are doubtful; see the notes after them.", "values": {"curie_temperature_K": null}, "structure": {"cell": {"a": 8.505, "b": 8.329, "c": 7.917, "alpha": 112.53, "beta": 110.8, "gamma": 95.59}, "sites": [["N", "2i", 0.3317, 0.6057, 0.559], ["N", "2i", 0.4654, 0.6654, 0.395], ["H", "2i", 0.1683, 0.5774, 0.8716], ["H", "2i", 0.1685, 0.7851, 0.5484], ["H", "2i", 0.2757, 0.4309, 0.8528], ["H", "2i", 0.3466, 0.1666, 0.8565], ["H", "2i", 0.2959, 0.5591, 0.6481], ["H", "2i", 0.3397, 0.8603, 0.3347], ["H", "2i", 0.522, 0.3162, 0.9662], ["H", "2i", 0.4508, 0.324, 0.6693], ["Re", "1a", 0, 0, 0], ["C", "2i", 0.2677, 0.7327, 0.5077], ["C", "2i", 0.3519, 0.7702, 0.4037], ["C", "2i", 0.4524, 0.5645, 0.4896], ["O", "2i", 0.2665, 0.5442, 0.844], ["O", "2i", 0.4043, 0.2723, 0.8553], ["Br", "2i", 0.0962, 0.1169, 0.3749], ["Br", "2i", 0.059, 0.3181, 0.0416], ["Br", "2i", 0.3096, 0.0012, 0.0488]], "relaxed_in": "r²SCAN+rVV10", "starting_structure": "a measured one from the Crystallography Open Database"}, "ground_state": {"method": "r²SCAN+rVV10", "program": "dft", "energy_above_hull_meV_per_atom": 142, "magnetic_order": "ferromagnetic", "kind_of_order_is_decided_in_this_method": false}, "notes_on_the_results": {"notes": ["The fit is too poor for any of the figures below to be given as a value. Such a misfit comes from couplings of more than two spins, from orbitals that are filled differently in different orders, or from longer couplings than could be fitted.", "They are fitted to E = −Σ J e·e over pairs of unit vectors, so a positive J favours parallel spins. There are 5 couplings, out to 9.3 Å, which take in those of longer bonds. Of the couplings, 3 are too small to tell from none, and taken as none. The fit misses the energies by 0.09 meV per spin, where those energies span 0.84 meV per spin. The spins are Re 3.0 μB, by the orders' net moments.", "The chief couplings in meV, each with the first atom's number of such neighbours: Re–Re −0.24 (2 at 7.92 Å), −0.13 (2 at 8.51 Å).", "All of one atom's couplings add up to: Re −0.74 meV.", "Cooled in UppASD, the model ends in a spiral or canted state, 0.74 meV per spin below this order. In that state the Re–Re pairs at 7.92 Å that are parallel in this order have a mean cosine of −1.00, and the Re–Re pairs at 8.51 Å that are parallel in this order have a mean cosine of −1.00.", "In a classical Monte Carlo (UppASD) the cooled state orders at 1.2 K, against 2.9 K in mean field. That state isn't the collinear order that was calculated. In one direction its order has next to no stiffness, since its layers or chains are hardly coupled or since couplings cancel, and a lone layer or chain of such spins never quite orders. So the Monte Carlo's figure is only an estimate: the temperature at which the order spreads across the finite sample that was simulated, or across one of its layers. Whether and where the real crystal orders would depend on its anisotropy and on quantum fluctuations, which are left out. The Curie–Weiss temperature is −2.9 K for these classical spins.", "The remaining notes are on the crystal's structure and ground state.", "The magnetic order is undecided, since the lowest states are too close to rank with confidence. The spins lie 7.9 Å or more apart and hardly couple, so they would be paramagnetic at all but the lowest temperatures.", "The gap depends on the order: in r²SCAN+rVV10 and on the same k-points, another state, with opposed spins and no net moment, has a gap that is 0.11 eV wider."]}, "run_times": {"this_property": ["r²SCAN+rVV10 single point, 14 runs (74 atoms, 12 k-points, spin-polarised): 12 to 22 s each on 16 vCPUs (AMD EPYC), summing to 4.1 min.", "UppASD, classical Heisenberg Monte Carlo temperature scan with the model's ground state (1 spin and 2 couplings per cell, supercells of some thousands of spins): 27 s on 16 vCPUs (AMD EPYC).", "Together these used 73 vCPU-minutes."]}}